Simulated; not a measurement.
{"formula": "AuV2O6", "space_group": "P-1", "property": "dielectric response", "method": {"name": "r²SCAN+U (U = 1 eV on V) finite displacements for the vibrations and the Born charges, by forces and Berry phases, and HSE06 perturbation theory for the electronic permittivity, at 0 K, in its magnetic order", "program": "dft", "known_error": "In our tests of this method on magnetic insulators in which HSE06 gave a value, most of them with a U, the electronic permittivity was typically 5% from the measured one (12 crystals, whose mean errors reached 10%), and the static one typically 7% (15, many measured at room temperature, whose mean errors reached 21%), but no tested crystal had a moment on a 4d or 5d metal."}, "notes": ["Perturbation theory here doesn't take r²SCAN with spin, so the electronic permittivity is HSE06's, on the same structure.", "The indices and the reflectance, at normal incidence, hold well below the gap and above the vibrations, and the polarisability is by Clausius and Mossotti's relation. A single permittivity is a mean over directions, and the single index and the reflectance follow from the mean electronic permittivity. The principal indices are listed lowest first, and the birefringence is their spread.", "Tensors have x along a and y in the plane of a and b, and a Born tensor is that of the atom at its site's listed position, with a row for each direction of the field. An element's sites are numbered in the structure's order.", "The listed frequencies are harmonic, at Γ and transverse, with each degenerate set given once. Stability away from Γ wasn't calculated.", "The values leave out spin–orbit coupling.", "The remaining notes are on the crystal's structure and ground state.", "r²SCAN+U can choose the wrong magnetic order, or give one to a crystal that really has none."], "caution": "Some of these results are doubtful; see the notes after them.", "structure": {"cell": {"a": 3.641, "b": 5.15, "c": 6.761, "alpha": 79.6, "beta": 87.22, "gamma": 79.11}, "sites": [["Au", "1a", 0, 0, 0], ["V", "2i", 0.2207, 0.5481, 0.6759], ["O", "2i", 0.1342, 0.8537, 0.7367], ["O", "2i", 0.2632, 0.3219, 0.8875], ["O", "2i", 0.2635, 0.4851, 0.3954]], "relaxed_in": "r²SCAN+U (U = 1 eV on V)", "starting_structure": "a guess, made by putting other elements into another crystal's structure, and relaxing or resizing it with learned potentials"}, "values": {"static_permittivity": 12.2, "electronic_permittivity": 5.79, "ionic_permittivity": 6.39, "refractive_index": 2.41, "principal_refractive_indices": [2.068, 2.39, 2.718], "birefringence": 0.65, "reflectance_below_the_gap": 0.17, "electronic_polarisability_Å3_per_formula_unit": 18.0, "static_permittivity_tensor": [[18.0, 1.35, -1.63], [1.35, 9.66, -0.03], [-1.63, -0.03, 8.88]], "electronic_permittivity_tensor": [[4.76, 0.72, -0.69], [0.72, 7.04, -0.3], [-0.69, -0.3, 5.57]], "born_charges_e": [{"site": "Au", "mean": 1.83, "tensor": [[1.43, 0.1, -0.14], [0.38, 2.29, 1.08], [-0.51, 0.38, 1.78]]}, {"site": "V", "mean": 5.02, "tensor": [[6.06, 0.01, -0.48], [0.29, 4.49, -1.02], [-0.26, 1.0, 4.51]]}, {"site": "O1", "mean": -1.82, "tensor": [[-0.69, -0.21, -0.03], [0.12, -3.88, -1.17], [0.08, -1.14, -0.91]]}, {"site": "O2", "mean": -1.42, "tensor": [[-1.22, -0.06, 0.16], [-0.51, -1.39, 1.61], [0.36, 0.93, -1.66]]}, {"site": "O3", "mean": -2.69, "tensor": [[-4.87, 0.2, 0.42], [-0.09, -0.37, 0.04], [0.08, -0.97, -2.83]]}], "infrared_active_frequencies_cm-1": [103, 140, 185, 237, 269, 342, 387, 438, 481, 570, 818, 850], "permittivity_that_each_adds": [0.18, 0.14, 0.46, 0.84, 0.38, 0.61, 0.34, 0.14, 1.76, 0.67, 0.5, 0.36], "other_optical_frequencies_cm-1": [96, 171, 178, 229, 261, 293, 354, 427, 554, 732, 811, 874], "highest_polar_longitudinal_frequency_cm-1": 952}, "ground_state": {"method": "r²SCAN+U", "program": "dft", "energy_above_hull_meV_per_atom": 51, "magnetic_order": "antiferromagnetic"}, "notes_on_the_results": {"notes": ["Of the 6.39 that the ions add to the mean permittivity, 1.76 comes from the vibration at 481 cm⁻¹ (kinetic energy 89% O and 11% V), 0.84 from that at 237 cm⁻¹ (71% O and 20% V) and 0.67 from that at 570 cm⁻¹ (69% O and 30% V). The lowest vibration that adds 0.1 or more is at 103 cm⁻¹ (47% Au, 38% V and 15% O), and adds 0.18. The polar vibrations' mean frequency, weighted by what each adds and taken over inverse squares, is 287 cm⁻¹.", "The lowest optical vibration's kinetic energy is 67% O and 33% V, and the highest one's 79% O and 21% V.", "Where the gap without exact exchange is narrow or closed, as it is here, HSE06's electronic permittivity can be far off.", "The structure's symmetry forbids piezoelectricity.", "For comparison, the crystal was relaxed again and calculated wholly in PBEsol, with a U of 2.5 eV on Au and 2.4 eV on V. Its volume there is 2.0% larger. Its gap on the k-mesh is then 0.60 eV. That gives a mean electronic permittivity of 7.91 and a static one of 13.8, with the lowest vibration at 94 cm⁻¹. That relaxation, and any run in PBEsol with phonons or Berry phases, count in this record's times, but not in its values.", "The remaining notes are on the crystal's structure and ground state.", "The crystal has moments on Au, which has no U, and in our tests on such compounds the gap in r²SCAN+U was typically a third of HSE06's."]}, "run_times": {"this_property": ["r²SCAN+U finite-difference Γ-point phonons with their ground state (18 atoms, 176 k-points, spin-polarised): 19 min on 16 vCPUs (Intel Xeon).", "r²SCAN+U single point with Berry-phase polarisation, 28 runs (18 atoms, 200 k-points, spin-polarised): 24 to 98 s each on 16 vCPUs, summing to 28 min.", "HSE06 single point (18 atoms, 36 k-points, spin-polarised): 52 s on 16 vCPUs (Intel Xeon).", "HSE06 DFPT permittivity and Born charges with their ground state (18 atoms, 36 k-points, further k-points of its own for the field's response, spin-polarised): 11 min on 32 vCPUs (Intel Xeon).", "PBEsol+U single point, 4 runs (18 atoms, spin-polarised): from 8 s (20 k-points, light settings) to 15 s (48 k-points) on 4 vCPUs (AMD EPYC), summing to 46 s.", "PBEsol+U single point, 2 runs (18 atoms, spin-polarised): 15 s (176 k-points) and 18 s (160 k-points) on 16 vCPUs (AMD EPYC).", "PBEsol+U search for the lowest filling of the orbitals, 2 runs (18 atoms, 16 k-points, spin-polarised, light settings): 6 to 8 s each on 4 vCPUs (AMD EPYC).", "PBEsol+U relaxation (18 atoms, 84 k-points, spin-polarised, 7 steps): 23 s on 16 vCPUs (AMD EPYC).", "PBEsol+U single point with band energies, 3 runs (18 atoms, 176 k-points, spin-polarised): from 13 s (bands at 82 k-points) to 38 s (bands at 275 k-points) on 16 vCPUs (AMD EPYC), summing to 66 s.", "PBEsol+U DFPT Γ-point phonons, permittivity and Born charges with their ground state (18 atoms, 176 k-points, further k-points of its own for the field's response, spin-polarised): 1.9 min on 16 vCPUs (AMD EPYC).", "Together these used 20 vCPU-hours."]}}